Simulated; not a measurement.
{"subject": "3C-SiC with Ga on 3.7% of the C sites (1.8×10²¹ cm⁻³)", "series": ["Dopants on 3.7% of the C sites of 3C-SiC (1.8×10²¹ cm⁻³)", "Ga on C in 3C-SiC"], "host": {"name": "3C-SiC", "space_group": "F-43m", "conventional_vectors_ang": {"a": [4.357, 0.0, 0.0], "b": [0.0, 0.0, 4.357], "c": [0.0, -4.357, 0.0]}, "about": "Its lattice was relaxed beforehand in our DFT code, with r²SCAN.", "conduction_edge_at": "X", "valence_edge_at": "Γ"}, "cell": {"about": "One neutral dopant in a periodic cell with the undoped lattice, so the dopants form an ordered array, all of them substitutional, with no pairs, clusters or compensating defects. It doesn't show whether so much can be dissolved, or how much of it would be active in a real sample. In particular, one neutral dopant can't form a negative DX centre by taking another's electron.", "formula": "Si27C26Ga", "nearest_dopants_apart_ang": 9.2, "vectors_ang": [[0.0, 6.535, 6.535], [6.535, 0.0, 6.535], [6.535, 6.535, 0.0]]}, "structure": {"method": "r²SCAN in VASP 6.6.1 (our patched build), on a k-mesh of 3×3×3, through Γ, with our own optimiser. PBEsol first relaxed 6 starts with no symmetry in a cell of 64 atoms: the dopant on its site, with its neighbours moved out or in, with a bond broken in either of two ways, and shaken. r²SCAN then relaxed the lowest few there, each with the symmetry that it nearly had, and the best once more with no symmetry and a bond stretched. The lowest, and up to three others that might be lower at this concentration, were then relaxed in this cell. A form with less symmetry is taken only if it's lower by about 0.03 eV. In r²SCAN, a dopant whose valence differs from the replaced atom's began with a moment, and unless one is given lost it, or was lower without it. A hybrid's own relaxation, which wasn't run, might trap a carrier that this leaves free.", "site": "C site, beside 4 Si", "point_group": "-43m", "keeps_the_site's_symmetry": true, "dopant's_move_ang": 0.0, "bonds_ang": ["Si 2.143", "Si 2.143", "Si 2.143", "Si 2.143"], "moment_bohr_magnetons": 0.73, "the_replaced_atom's_bonds_ang": ["Si 1.887", "Si 1.887", "Si 1.887", "Si 1.887"], "atoms_near_the_dopant_ang": ["Ga 0.000 0.000 0.000", "Si -1.237 1.237 1.237", "Si -1.237 -1.237 -1.237", "Si 1.237 1.237 -1.237", "Si 1.237 -1.237 1.237", "C 2.217 2.217 0.006", "C -2.217 -2.217 0.006", "C 2.217 0.006 2.217", "C -0.006 -2.217 2.217", "C -2.217 0.006 -2.217", "C -0.006 2.217 -2.217", "C 0.006 2.217 2.217", "C -2.217 -0.006 2.217", "C -2.217 2.217 -0.006", "C 0.006 -2.217 -2.217", "C 2.217 -0.006 -2.217", "C 2.217 -2.217 -0.006", "Si 1.090 3.271 1.090", "Si -3.271 -1.090 1.090", "Si 1.090 1.090 3.271", "Si -1.090 -1.090 3.271", "Si -3.271 1.090 -1.090", "Si -1.090 3.271 -1.090", "Si 1.090 -1.090 -3.271", "Si 1.090 -3.271 -1.090", "Si 3.271 -1.090 -1.090", "Si 3.271 1.090 1.090", "Si -1.090 -3.271 1.090", "Si -1.090 1.090 -3.271"]}, "lattice_strain": {"method": "r²SCAN in VASP 6.6.1 (our patched build): the doped cell's stress, less the undoped cell's and corrected for the plane waves' cutoff and the forces left on its atoms, over the host's stiffness. This is the strain that would free the cell, to first order, averaged over the dopant's orientations. It includes the free carriers' own effect. The bands below are at the undoped lattice, and the gap's further change is the undoped host's under this strain, in r²SCAN.", "known_error": "Against measured lattices, for 17 dopants in Si, Ge, diamond, GaAs, GaSb and two oxides, the median error in the strain over the dopants' density was 0.25 Å³, or 9%, with every sign right, which passed our check. In those oxides, Nb's in SrTiO₃ was 1% too large, and Sn's in In₂O₃ 37% too small. It has no layered host.", "mean_linear_strain_percent": 1.017, "linear_strain_over_the_dopants'_density_ang3": 5.68, "gap's_further_change_eV": 0.02}, "bands": {"method": "Each method is a self-consistent run in VASP 6.6.1 (our patched build) on the structure above, with a Gaussian smearing of 0.08 eV and no spin–orbit coupling. Our own script unfolds its orbitals by projecting them on the host's Bloch states. A doped cell's band edge is where most of the weight of the host's edge state has gone, so the dopant's own states may lie in the gap beyond it. Where the dopant splits degenerate states, an edge or valley is the mean of those that fold onto one k-point of the cell. Changes are from the same cell with no dopant, and an edge's own shift is against the mean potential at the cores of the host's atoms beyond the dopant's neighbours. A share on an atom is that of the weight within all the atoms' spheres. Carriers count as free where over half of their orbital (or 35%, if that gives a whole number of them) lies on the host's few states nearest the edge, or nearly all on its nearest dozen, and the edge itself holds some. Two filled orbitals that share one such state evenly count as one. The plane waves reach 430 eV, with the PAW files C_GW, Ga_d_GW and Si_GW. Levels are from the doped cell's valence edge, and their ranges are over the k-points that were run. The dopant's own are the states with over a quarter of their weight on it, within the energies that were looked at. For these levels, an edge that isn't well defined is taken as the undoped cell's, aligned by the potential at the cores, or, in a cell with no free carriers or partly filled band, as its lowest empty level, if that is higher.", "known_error": "Which of a dopant's carriers are bound, and its own levels, weren't checked against measurements, and one dopant in a cell can't be a mixture of charge states. Mo on 6.25% of In₂O₃'s In sites has no free electrons here in HSE06, though measured Mo-doped films have 2 to 5×10²⁰ cm⁻³. In our tests on F in ZnO and Al in Si, a cutoff of 620 eV with finer grids moved the meta-GGAs' change of gap, Fermi level and mass by at most 1%. For Al in 54 atoms of Si, a finer k-mesh moved HSE06's by 3%, 1% and under 1%. The array's shape matters. For 147 dopants in two shapes of cell, scaled to one concentration, r²SCAN's change of gap differed by a median of 0.012 eV (28% of it), and for one in ten by over 0.04 eV, or more than its own size.", "HSE06, a screened hybrid": {"k_mesh": "2×2×2, through Γ", "spin": "It was started with a moment, and the array's moments are all parallel. An edge's level is the two spins' mean.", "outcome": "It gives no free carriers to the host's bands. The Fermi level lies in a partly filled band of the dopant's own making.", "moment_bohr_magnetons": {"cell": 1.0, "in_the_dopant's_sphere": 0.25, "in_its_neighbours'": 0.2}, "undoped_gap_eV": 2.224, "conduction_edge": {"shift_eV": 0.042, "weight_kept_percent": 95, "on_the_dopant_percent": 4.3, "minority_spin_over_majority_eV": 0.016}, "valence_edge": {"note": "It isn't well defined, since the dopant spreads its weight over levels that lie well apart.", "split_in_the_majority_spin_between": [{"shift_eV": -0.264, "weight_percent": 74}, {"shift_eV": 1.455, "weight_percent": 21}]}, "impurity_bands_in_the_gap": [{"spin": "majority", "range_at_its_few_k_points_eV": [-0.13, 1.46], "on_the_dopant_percent": 36, "on_its_neighbours_percent": 30, "can_hold_electrons": 1}, {"spin": "minority", "range_at_its_few_k_points_eV": [0.39, 2.02], "on_the_dopant_percent": 36, "on_its_neighbours_percent": 31, "can_hold_electrons": 1}, {"spin": "majority", "range_at_its_few_k_points_eV": [0.71, 1.46], "on_the_dopant_percent": 30, "on_its_neighbours_percent": 25, "can_hold_electrons": 2}, {"spin": "minority", "range_at_its_few_k_points_eV": [1.2, 2.02], "on_the_dopant_percent": 31, "on_its_neighbours_percent": 26, "can_hold_electrons": 2}], "energies_looked_at_eV": [-1.2, 5.8], "notes": ["Its k-mesh is too coarse to give a wide band's mean level or filling, and may part one such band into several entries."]}, "r²SCAN, a meta-GGA": {"k_mesh": "6×6×6, through Γ", "spin": "It was started with a moment, and the array's moments are all parallel. An edge's level is the two spins' mean.", "outcome": "It gives no free carriers to the host's bands. The Fermi level lies in a partly filled band of the dopant's own making.", "moment_bohr_magnetons": {"cell": 0.78, "in_the_dopant's_sphere": 0.18, "in_its_neighbours'": 0.14}, "undoped_gap_eV": 1.72, "conduction_edge": {"shift_eV": 0.047, "weight_kept_percent": 95, "on_the_dopant_percent": 4.2, "minority_spin_over_majority_eV": 0.015}, "valence_edge": {"note": "It isn't well defined, since the dopant spreads its weight over levels that lie well apart.", "split_in_the_majority_spin_between": [{"shift_eV": -0.252, "weight_percent": 74}, {"shift_eV": 1.435, "weight_percent": 21}]}, "valence_band_at_the_level_that_one_hole_for_each_dopant_would_reach": {"slope_over_the_undoped_band's": 0.8, "at_each_pair_of_k_points": [0.77, 0.75, 0.77, 0.86], "with_only_the_seven_nearest_put_down_to_the_array": 0.85, "with_the_array's_own_slowing": 0.62, "weight_kept_percent": 66, "on_the_dopant_percent": 2.2, "mostly_in_its_shell": "p", "on_the_replaced_atom_when_undoped_percent": 2.7}, "impurity_bands_in_the_gap": [{"spin": "majority", "mean_eV": 0.39, "range_eV": [-0.09, 1.44], "filled_percent": 100, "on_the_dopant_percent": 32, "on_its_neighbours_percent": 28, "can_hold_electrons": 1}, {"spin": "minority", "mean_eV": 0.61, "range_eV": [0.15, 1.68], "filled_percent": 95, "on_the_dopant_percent": 33, "on_its_neighbours_percent": 29, "can_hold_electrons": 1}, {"spin": "majority", "mean_eV": 1.07, "range_eV": [0.7, 1.44], "filled_percent": 95, "on_the_dopant_percent": 30, "on_its_neighbours_percent": 24, "can_hold_electrons": 2}, {"spin": "minority", "mean_eV": 1.29, "range_eV": [0.92, 1.68], "filled_percent": 58, "on_the_dopant_percent": 31, "on_its_neighbours_percent": 25, "can_hold_electrons": 2}], "dopant's_own_levels": [{"shell": "p", "lies": "in the gap", "spin": "majority", "mean_eV": 0.83, "range_eV": [-0.09, 1.44], "filled_percent": 96, "on_the_dopant_percent": 31}, {"shell": "p", "lies": "in the gap", "spin": "minority", "mean_eV": 1.05, "range_eV": [0.15, 1.68], "filled_percent": 71, "on_the_dopant_percent": 31}], "energies_looked_at_eV": [-1.1, 5.3]}, "TASK, a meta-GGA made for band gaps": {"k_mesh": "6×6×6, through Γ", "spin": "It was started with a moment, and the array's moments are all parallel. An edge's level is the two spins' mean.", "outcome": "It gives no free carriers to the host's bands. The Fermi level lies in a partly filled band of the dopant's own making.", "moment_bohr_magnetons": {"cell": 0.86, "in_the_dopant's_sphere": 0.22, "in_its_neighbours'": 0.16}, "undoped_gap_eV": 1.99, "conduction_edge": {"shift_eV": 0.038, "weight_kept_percent": 95, "on_the_dopant_percent": 4.3, "minority_spin_over_majority_eV": 0.019}, "valence_edge": {"note": "It isn't well defined, since the dopant spreads its weight over levels that lie well apart.", "split_in_the_majority_spin_between": [{"shift_eV": -0.263, "weight_percent": 74}, {"shift_eV": 1.517, "weight_percent": 21}]}, "valence_band_at_the_level_that_one_hole_for_each_dopant_would_reach": {"slope_over_the_undoped_band's": 0.79, "at_each_pair_of_k_points": [0.76, 0.74, 0.76, 0.86], "with_only_the_seven_nearest_put_down_to_the_array": 0.84, "with_the_array's_own_slowing": 0.61, "weight_kept_percent": 66, "on_the_dopant_percent": 2.3, "mostly_in_its_shell": "p", "on_the_replaced_atom_when_undoped_percent": 2.7}, "impurity_bands_in_the_gap": [{"spin": "majority", "mean_eV": 0.42, "range_eV": [-0.08, 1.52], "filled_percent": 100, "on_the_dopant_percent": 33, "on_its_neighbours_percent": 27, "can_hold_electrons": 1}, {"spin": "minority", "mean_eV": 0.7, "range_eV": [0.23, 1.81], "filled_percent": 95, "on_the_dopant_percent": 33, "on_its_neighbours_percent": 29, "can_hold_electrons": 1}, {"spin": "majority", "mean_eV": 1.13, "range_eV": [0.74, 1.52], "filled_percent": 97, "on_the_dopant_percent": 31, "on_its_neighbours_percent": 24, "can_hold_electrons": 2}, {"spin": "minority", "mean_eV": 1.41, "range_eV": [1.02, 1.81], "filled_percent": 56, "on_the_dopant_percent": 31, "on_its_neighbours_percent": 25, "can_hold_electrons": 2}], "dopant's_own_levels": [{"shell": "p", "lies": "in the gap", "spin": "majority", "mean_eV": 0.88, "range_eV": [-0.08, 1.52], "filled_percent": 98, "on_the_dopant_percent": 32}, {"shell": "p", "lies": "in the gap", "spin": "minority", "mean_eV": 1.16, "range_eV": [0.23, 1.81], "filled_percent": 70, "on_the_dopant_percent": 32}], "energies_looked_at_eV": [-1.2, 5.5]}, "LAK, a meta-GGA made for gaps and bonding": {"k_mesh": "6×6×6, through Γ", "spin": "It was started with a moment, and the array's moments are all parallel. An edge's level is the two spins' mean.", "outcome": "It gives no free carriers to the host's bands. The Fermi level lies in a partly filled band of the dopant's own making.", "moment_bohr_magnetons": {"cell": 0.96, "in_the_dopant's_sphere": 0.26, "in_its_neighbours'": 0.17}, "undoped_gap_eV": 2.132, "conduction_edge": {"shift_eV": 0.011, "weight_kept_percent": 95, "on_the_dopant_percent": 4.2, "minority_spin_over_majority_eV": 0.017}, "valence_edge": {"note": "It isn't well defined, since the dopant spreads its weight over levels that lie well apart.", "split_in_the_majority_spin_between": [{"shift_eV": -0.255, "weight_percent": 74}, {"shift_eV": 1.462, "weight_percent": 21}]}, "valence_band_at_the_level_that_one_hole_for_each_dopant_would_reach": {"slope_over_the_undoped_band's": 0.78, "at_each_pair_of_k_points": [0.75, 0.73, 0.75, 0.85], "with_only_the_seven_nearest_put_down_to_the_array": 0.84, "with_the_array's_own_slowing": 0.61, "weight_kept_percent": 67, "on_the_dopant_percent": 2.1, "mostly_in_its_shell": "p", "on_the_replaced_atom_when_undoped_percent": 2.7}, "impurity_bands_in_the_gap": [{"spin": "majority", "mean_eV": 0.43, "range_eV": [-0.05, 1.46], "filled_percent": 100, "on_the_dopant_percent": 32, "on_its_neighbours_percent": 29, "can_hold_electrons": 1}, {"spin": "minority", "mean_eV": 0.75, "range_eV": [0.31, 1.81], "filled_percent": 95, "on_the_dopant_percent": 33, "on_its_neighbours_percent": 30, "can_hold_electrons": 1}, {"spin": "majority", "mean_eV": 1.1, "range_eV": [0.74, 1.46], "filled_percent": 99, "on_the_dopant_percent": 31, "on_its_neighbours_percent": 25, "can_hold_electrons": 2}, {"spin": "minority", "mean_eV": 1.43, "range_eV": [1.08, 1.81], "filled_percent": 54, "on_the_dopant_percent": 31, "on_its_neighbours_percent": 26, "can_hold_electrons": 2}], "dopant's_own_levels": [{"shell": "p", "lies": "in the gap", "spin": "majority", "mean_eV": 0.87, "range_eV": [-0.05, 1.46], "filled_percent": 99, "on_the_dopant_percent": 31}, {"shell": "p", "lies": "in the gap", "spin": "minority", "mean_eV": 1.2, "range_eV": [0.31, 1.81], "filled_percent": 68, "on_the_dopant_percent": 31}], "energies_looked_at_eV": [-1.2, 5.6]}}, "run_times": ["PBEsol relaxation of a doped cell in VASP, 6 runs (64 atoms): 119 to 367 s each on 8 vCPUs (AMD EPYC).", "r²SCAN relaxation of a doped cell in VASP, 2 runs (54 to 64 atoms): 495 to 1,031 s each on 16 vCPUs (AMD EPYC).", "r²SCAN relaxation of a doped cell in VASP, 2 runs (64 atoms): 1,220 to 2,891 s each on 32 vCPUs (AMD EPYC).", "r²SCAN stress of the doped cell in VASP (54 atoms): 963 s on 16 vCPUs (AMD EPYC).", "r²SCAN stress of the undoped cell in VASP (54 atoms): 946 s on 16 vCPUs (AMD EPYC).", "r²SCAN bands of the doped cell in VASP (54 atoms): 416 s on 32 vCPUs (AMD EPYC).", "r²SCAN bands of the undoped cell in VASP (54 atoms): 310 s on 32 vCPUs (AMD EPYC).", "TASK bands of the doped cell in VASP (54 atoms): 541 s on 32 vCPUs (AMD EPYC).", "TASK bands of the undoped cell in VASP (54 atoms): 314 s on 32 vCPUs (AMD EPYC).", "LAK bands of the doped cell in VASP (54 atoms): 534 s on 32 vCPUs (AMD EPYC).", "LAK bands of the undoped cell in VASP (54 atoms): 328 s on 32 vCPUs (AMD EPYC).", "HSE06 bands of the doped cell in VASP (54 atoms): 2,861 s on 32 vCPUs (AMD EPYC).", "HSE06 bands of the undoped cell in VASP (54 atoms): 1,638 s on 32 vCPUs (Intel Xeon)."]}